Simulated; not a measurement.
{"formula": "CsLuMgSe3", "space_group": "Cmcm", "property": "orbital make-up of the electronic states", "method": {"name": "r²SCAN+rVV10, with Löwdin's projections of the states", "program": "our DFT code", "known_error": "In our tests on 61 crystals, our DFT code and VASP agreed within 0.05 eV on a centre and 1 point on a share nine times in ten, but another choice of orbitals often changes a share by 10 to 60% of itself, and typically moves a centre by 0.1 eV, or by 0.3 for an early metal's d and 0.7 for a metal's p."}, "notes": ["Our DFT code projects the states on free atoms' orbitals, made orthogonal by Löwdin's method, and our own script averages over energy, so counts and shares are approximate.", "A shell's centre is the mean energy of the middle 80% of its filled states, over all its element's atoms, and its marks are the means around their 10% and 90% points. Its count includes its share of the bonds, so a formally empty shell has one too.", "Energies are from the valence-band top, and states are counted down to −12 eV, or −17 for Cs 5p, Lu 5d and Se 4p. A shell may have gaps between its marks, so its centre is a mean and needn't be a level. Weight in a distant band can pull a mark far out, and the centre too.", "The shares of the highest filled and the lowest empty state are means over any states that are degenerate with them. Those within 0.3 eV can differ, since a flatter band nearby can outweigh that state.", "The rest of the states lies in shells that aren't named, such as most elements' outer s, or in no orbital, as between the atoms. Most metals' empty p shells aren't projected on, so their neighbours' counts and shares take in part of that weight.", "The empty d shell of Cs isn't projected on, so the other atoms' shares take in part of that weight.", "The d shell of Lu is wide enough to take in part of the neighbours' states, so its weight in the filled states can be too high.", "r²SCAN puts Lu's filled 4f levels too high, so their centre is too shallow.", "These states are calculated without spin–orbit coupling, which would split Cs 5p, Lu 4f and Se 4p.", "The remaining notes are on the crystal's structure and ground state.", "The gap in r²SCAN+rVV10 is typically 20 to 30% too narrow, by our tests."], "structure": {"cell": {"a": 4.164, "b": 15.82, "c": 10.932}, "sites": [["Cs", "4c", 0, 0.2604, 0.25], ["Lu", "4a", 0, 0, 0], ["Mg", "4c", 0, 0.5408, 0.25], ["Se", "4c", 0, 0.9465, 0.25], ["Se", "8f", 0, 0.3828, 0.5484]], "relaxed_in": "r²SCAN+rVV10", "starting_structure": "a calculated one, made by putting other elements into a structure from the Materials Project or the Crystallography Open Database and relaxing it with the learned potential PET-OMat"}, "values": {"filled_shells": {"Cs 5p": {"electrons_per_atom": 6.0, "centre_eV": -7.81, "lower_mark_eV": -8.1, "upper_mark_eV": -7.6}, "Lu 5d": {"electrons_per_atom": 1.9, "centre_eV": null, "lower_mark_eV": null, "upper_mark_eV": -1.1}, "Lu 4f": {"electrons_per_atom": 14.0, "centre_eV": -4.13, "lower_mark_eV": -4.2, "upper_mark_eV": -4.1}, "Se 4p": {"electrons_per_atom": 5.0, "centre_eV": -1.62, "lower_mark_eV": -3.2, "upper_mark_eV": -0.5}}, "shares_within_0.3_eV_of_the_valence_band_top_percent": {"Se 4p": 95, "Lu 5d": 1, "Lu 4f": 1, "the rest": 3}, "shares_within_0.3_eV_of_the_conduction_band_bottom_percent": {"Lu 5d": 75, "Se 4p": 4, "the rest": 21}, "shares_of_the_highest_filled_state_percent": {"Se 4p": 97, "Lu 4f": 1, "the rest": 2}, "shares_of_the_lowest_empty_state_percent": {"Lu 5d": 62, "Se 4p": 4, "the rest": 34}}, "ground_state": {"method": "r²SCAN+rVV10", "program": "our DFT code", "energy_above_hull_meV_per_atom": 11, "magnetic_order": "none"}, "notes_on_the_results": {"notes": ["Part of Lu 5d lies far down, among the s bands, which pull its lower mark down to −11.6 eV, and can pull its centre too, which comes out at −3.15 eV, so neither is given as a value.", "The highest energy at which Cs 5p holds most of the states is −7.50 eV, and the next band begins 3.30 eV above that."]}, "run_times": {"this_property": ["Our DFT code, r²SCAN+rVV10 single point with density of states (12 atoms, 108 k-points, 980-point k-mesh for the density of states): 53 s on 16 vCPUs (Intel Xeon)."]}}